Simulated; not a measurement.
{"property": "capture of carriers at a defect's level", "host": "SiGe, ordered as zinc blende (the real alloy is random)", "formula": "SiGe", "space_group": "F-43m", "defect": "Ir on a site of Si", "symbol": "Ir_Si", "level": "(0/-1)", "series": ["Capture at the levels of Ir_Si in SiGe, ordered as zinc blende (the real alloy is random)", "Capture at the (0/-1) level of Ir_Si in SiGe, ordered as zinc blende (the real alloy is random), alone and with a neighbouring defect", "Capture at the (0/-1) level of defects on a site of Si in SiGe, ordered as zinc blende (the real alloy is random)", "Capture at the (0/-1) level of Ir on a group-IV site, in several hosts"], "method": "Every value is calculated by DFT, and not measured, in our plane-wave PAW DFT code. Each is under its method's name: the screened hybrid HSE06; DD-r²SCAN, which is r²SCAN with a share of 1/ε∞ = 0.081 of unscreened exact exchange; the middle-range hybrid HISS; or plain r²SCAN, whose gap is too narrow. The cell has 216 sites, on r²SCAN's lattice, with a shifted 2×2×2 k-mesh and smooth cutoffs centred on 360 eV (HSE06 and HISS) and 570 eV (DD-r²SCAN and r²SCAN). The defect's runs and the band edges take large frozen cores for Ge. Each charge's start came from a search of many sites, shapes and spins in r²SCAN and HSE06. HSE06 relaxed those starts. To find two states that a downhill path joins, one charge's structure is then given the other charge and relaxed. Each method relaxed both states at those spins, and followed each along the line through the minima, with closed shells kept unpolarised. Lower electronic states were searched for at both minima's structures, and not at the other points. The points take a looser SCF tolerance than the default, which moved a test's energy by under 0.2 meV. Where the carrier leaves its orbital on the defect, the difference of the two curves is extended as a straight line. Levels have Kumagai and Oba's correction (Phys. Rev. B 89, 195205), and count from that method's own band edges. Cross-sections follow Alkauskas, Yan and Van de Walle (Phys. Rev. B 90, 075202), on each method's anharmonic curves. All take HSE06's electron–phonon coupling with the bands within 26 meV of the edge, uncorrected for the cell's charge, and a point charge's Sommerfeld factor at HSE06's harmonic mean mass. That analysis is by our own code. There is no spin–orbit coupling, dispersion term, vibrational entropy or narrowing of the gap by vibrations.", "lab_check": {"result": "This kind missed most of the marks that were set before it was compared with measurements. Only its levels passed. The figures are HSE06's, mostly for Si, Ge and GaN, and no gate oxide or silicon nitride was checked.", "levels": "Passed in HSE06 and DD-r²SCAN, and missed in the other two. 55 of 57 were found, and missed by 0.13 eV on average (10% of the gap), and by up to 0.67. DD-r²SCAN's missed by 0.13, HISS's by 0.18 and r²SCAN's by 0.28. Differences within a host missed by 0.14 eV, which is 90% of their mean size, though those over 0.2 eV had the right sign in 93% of pairs. The only three in oxides (Ga₂O₃ and ZnO) were all about 0.4 eV too shallow (34 to 71% of their depth). HSE06's gaps of GaN and AlN are 8% too narrow, and the other hybrids' 5 to 16% too wide. Oxides' gaps may be further off.", "relaxation_energies": "Missed. 20 were too large by 0.17 eV on average (53% of the measured mean), as an offset and not a factor, and the other hybrids' were larger still. In GaN about 0.07 eV of that comes from how the measured ones are defined. Changes within a host were good to 28%, and those over 0.1 eV had the right sign in 96% of pairs. Ten phonon energies were 37% too low, largely as they leave out the ions beyond the cell.", "light": "Missed. All 16 energies were too low, by 0.45 eV on average (17%; DD-r²SCAN's missed by 12% and HISS's by 11%) and by up to 1.3 in ZnO, though changes over 0.2 eV within a host all had the right sign. Ten widths in GaN were within 11% on average, but their order was unreliable.", "cross_sections": "Missed badly. 30 of 44 got a value. The 16 that release under three times their relaxation energy were off by a median factor of 10, and by up to 10⁵. The other 14 were off by a median factor of about 6,000, and by up to 10¹⁰ or more, nearly all too low, as were all 7 at attractive centres.", "barriers": "Missed. The cross-sections' own had a value for only 11, which missed by 0.02 eV on average, or as much as their size. Of the 16 classical barriers on the curves, 8 were under 0.1 eV, and the rest were 0.12 to 2.3 eV. So a high barrier or a small cross-section here doesn't show that the real capture is slow."}, "known_error": "A random sample, of 69 levels of 25 defects, was repeated in HSE06 in a cell about twice as large, at one k-point. In gaps over 2 eV the levels moved by 0.3% of the gap on average, the relaxation energies by 1.5% of their mean and the barriers by 5% of theirs. In narrower gaps those were 1.3%, 7% and 27%, the last mostly in a few cases. Cross-sections typically moved under twofold, but at worst by over 10⁵ (in Ge). By the later, fuller set of those repeats, about one in nine distances between the minima, and one in seven Huang–Rhys factors, moved by 10% or more. Searching 26 crossings in all coordinates changed their barriers by about 20% of their mean, and lowered 5 by over 0.1 eV. In a small cell, VASP's HSE06 repeated 172 sums of the two relaxation energies to 0.3% of their mean in the wider gaps, and to 0.5% in the narrower. In one more it ended in another electronic state, and was 55% higher. A barrier that rests on an extended curve is rough. Searching 47 defects again, with three times the random moves, found a state that was over 0.1 eV lower at 5 of their 154 stable charges (3%), all in oxides.", "definitions": "Q is the mass-weighted distance along the straight line from the higher charge's minimum (x = 0) to the lower's (x = 1). A charge's relaxation energy is its energy at the other's structure above its own minimum. Its phonon energy is from the cell's curvature along Q about that minimum, and its Huang–Rhys factor counts the phonons in its relaxation. A barrier on the curves is the least classical energy at which the two states meet, with the carrier at its band's edge. Tunnelling or a crossing off the line can make a real activation energy far lower, and a repulsive centre's field adds to it. Marcus's is (released − λ)²/4λ, for the mean relaxation energy λ, where the two are within twofold. A capture is inverted if it releases more than the final charge's relaxation energy. Light's energies are vertical ones, between the level and that band's edge. They're given where they lie in the gap and both charges keep the carrier on the defect, and don't show that it glows. A width is at half height, for a Gaussian. It takes one vibration along the line for all those in the cell, and so is narrower than they would give wherever soft and stiff ones both take part. A cross-section is for direct capture by many phonons alone, into one final structure, and is the coefficient over √(3kT/m), with the density-of-states mass. It leaves out capture through excited or hydrogen-like states, other vibrations, Auger capture and light, so a real one can be far larger. The carrier is taken to be in its band, though many oxides trap holes by themselves. A host's atom between the sites, with an empty site beside it, has sometimes just swung aside by about 1 Å, with its bonds whole. A small v is a vacancy.", "notes_with_values_in_HSE06_unless_they_name_another_method": ["Some of these results are doubtful; see the notes after them."], "band_gap_eV": {"HSE06": 1.09, "DD-r²SCAN": 1.1, "HISS": 1.35, "r²SCAN": 0.77}, "level_above_valence_band_eV": {"HSE06": 0.83, "DD-r²SCAN": 0.86, "HISS": 1.0, "r²SCAN": 0.71}, "distance_between_the_minima_u½Å": {"HSE06": 3.35, "DD-r²SCAN": 3.11, "HISS": 3.25, "r²SCAN": 2.99}, "longest_move_of_an_atom_Å": {"HSE06": 0.15, "DD-r²SCAN": 0.14, "HISS": 0.15, "r²SCAN": 0.13}, "states": [{"charge": 0, "net_spin_μB": 1, "structure_in_HSE06": "One Ir lies on a 4-fold site of Si, with 4 Ge at 2.38 to 2.39 Å.", "relaxation_energy_eV": {"HSE06": 0.2, "DD-r²SCAN": 0.18, "HISS": 0.21, "r²SCAN": 0.16}, "phonon_energy_meV": {"HSE06": 13, "DD-r²SCAN": 13, "HISS": 13, "r²SCAN": 10}, "Huang_Rhys_factor": {"HSE06": 15.0, "DD-r²SCAN": 14.0, "HISS": 16.0, "r²SCAN": 15.0}}, {"charge": -1, "net_spin_μB": 0, "structure_in_HSE06": "One Ir lies on a 4-fold site of Si, with 4 Ge at 2.36 to 2.37 Å.", "relaxation_energy_eV": {"HSE06": 0.18, "DD-r²SCAN": 0.16, "HISS": 0.19, "r²SCAN": 0.11}, "phonon_energy_meV": {"HSE06": 12, "DD-r²SCAN": 12, "HISS": 13, "r²SCAN": 12}, "Huang_Rhys_factor": {"HSE06": 15.0, "DD-r²SCAN": 13.0, "HISS": 15.0, "r²SCAN": 9.3}}], "electron_capture": {"reaction": "Ir_Si(0) + e⁻ → Ir_Si(-1)", "centre": "neutral", "energy_released_eV": {"HSE06": 0.26, "DD-r²SCAN": 0.23, "HISS": 0.35, "r²SCAN": 0.06}, "barrier_rests_on_an_extended_curve_in": "HSE06 and HISS", "barrier_on_the_curves_eV": {"HSE06": 0.02, "DD-r²SCAN": "not found, as too few points count", "HISS": 0.04, "r²SCAN": 0.01}, "Marcus's_barrier_eV": {"HSE06": 0.01, "DD-r²SCAN": 0.01, "HISS": 0.03, "r²SCAN": 0.01}, "emitted_light_eV": {"HSE06": 0.09, "DD-r²SCAN": 0.08, "HISS": 0.16}, "its_width_at_0_K_eV": {"HISS": 0.11}, "absorbed_light_that_frees_the_carrier_eV": {"HSE06": 0.46, "DD-r²SCAN": 0.41, "HISS": 0.56, "r²SCAN": 0.22}, "doubts_on_the_cross_section": "With the coupling at Ir_Si(0) instead, HSE06 gives 1.4e-16 cm².", "direct_multiphonon_cross_section_at_300_K_cm²": {"HSE06": 5e-15, "HISS": 2.1e-15, "r²SCAN": 1.6e-15}, "its_range_among_the_hybrids_in_decades": 0.4, "in_HSE06": {"coupling_eV_per_u½Å": 0.0072, "coupling_taken_at": "Ir_Si(-1)", "Sommerfeld_factor_at_300_K": 1.0, "coefficient_at_300_K_cm³_per_s": 1e-07, "cross_section_cm²": {"150 K": 5.5e-15, "450 K": 4.1e-15}, "its_activation_energy_near_300_K_eV": -0.01}}, "hole_capture": {"reaction": "Ir_Si(-1) + h⁺ → Ir_Si(0)", "centre": "attractive", "energy_released_eV": {"HSE06": 0.83, "DD-r²SCAN": 0.86, "HISS": 1.0, "r²SCAN": 0.71}, "barrier_rests_on_an_extended_curve_in": "HSE06, DD-r²SCAN, HISS and r²SCAN", "barrier_on_the_curves_eV": {"HSE06": 0.69, "DD-r²SCAN": 0.82, "HISS": 0.89, "r²SCAN": 0.61}, "Marcus's_barrier_eV": {"HSE06": 0.55, "DD-r²SCAN": 0.72, "HISS": 0.79, "r²SCAN": 0.64}, "emitted_light_eV": {"HSE06": 0.63, "DD-r²SCAN": 0.68, "HISS": 0.79, "r²SCAN": 0.56}, "its_width_at_0_K_eV": {"HSE06": 0.12, "DD-r²SCAN": 0.11, "HISS": 0.13, "r²SCAN": 0.1}, "absorbed_light_that_frees_the_carrier_eV": {"HSE06": 1.0, "DD-r²SCAN": 1.02, "HISS": 1.19}, "doubts_on_the_cross_section": "In HSE06 the capture releases over three times its relaxation energy, where one vibration gives far too little, and other routes usually take over. An attractive centre often captures much faster through its hydrogen-like states.", "direct_multiphonon_cross_section_at_300_K_cm²": {"HSE06": 1.2e-22, "DD-r²SCAN": 2.9e-24, "HISS": "under 1e-24", "r²SCAN": 1.4e-21}, "in_HSE06": {"coupling_eV_per_u½Å": 0.011, "coupling_taken_at": "Ir_Si(0)", "Sommerfeld_factor_at_300_K": 5.4, "coefficient_at_300_K_cm³_per_s": 2e-15, "cross_section_cm²": {"150 K": "under 1e-24", "450 K": 3.2e-20}, "its_activation_energy_near_300_K_eV": 0.39}}, "agreement_between_methods": {"the_level_lies": {"in the gap's upper half": "HSE06, DD-r²SCAN, HISS and r²SCAN"}, "the_lower_barrier_on_the_curves_is": {"the electron's": "HSE06, HISS and r²SCAN"}, "the_electron's_capture_is": {"inverted": "HSE06, DD-r²SCAN and HISS", "not inverted": "r²SCAN"}, "the_hole's_capture_is": {"inverted": "HSE06, DD-r²SCAN, HISS and r²SCAN"}, "range_of_λ_among_the_hybrids_as_percent_of_its_mean": 19}, "atoms_in_HSE06": {"orbital_that_takes_the_carrier": "By Löwdin's projections at x = 0.5 and one k-point, which can make like atoms differ, it has 21% on Ir1 (mostly d), 17% on Ge4 (mostly p) and 17% on Ge3 (mostly p), and 8% on the half of the atoms that is furthest from the defect.", "bonds_and_near_distances_that_change_most_Å_from_0_to_-1": ["Si2–Ge3 2.372 → 2.331", "Ge4–Si1 2.372 → 2.331", "Si2–Ge6 2.387 → 2.362", "Ge3–Ir1 2.386 → 2.361", "Si1–Ge5 2.387 → 2.362", "Ge4–Ir1 2.387 → 2.362"], "columns": "atom | place at x = 0, in Å from the defect's middle | move to x = 1, in Å | moments at x = 0 and 1, in μB", "nearest_atoms": ["Ir1 | 0.00 0.00 0.00 | 0.00 -0.15 0.00 | 0.32 0.00", "Ge1 | 1.33 1.45 -1.34 | -0.06 -0.07 0.06 | 0.03 0.00", "Ge2 | -1.34 1.45 1.33 | 0.06 -0.07 -0.06 | 0.03 0.00", "Ge3 | -1.45 -1.22 -1.45 | -0.07 0.08 -0.07 | 0.10 0.00", "Ge4 | 1.45 -1.22 1.45 | 0.07 0.08 0.07 | 0.10 0.00", "Si1 | 2.83 0.12 2.84 | 0.07 0.00 0.07 | 0.04 0.00", "Si2 | -2.84 0.12 -2.84 | -0.07 0.00 -0.07 | 0.04 0.00", "Ge5 | 4.20 -1.29 4.20 | 0.04 0.00 0.04 | 0.03 0.00", "Ge6 | -4.20 -1.29 -4.20 | -0.04 0.00 -0.04 | 0.03 0.00"]}, "curves_in_HSE06": {"columns": "x | Q in u½Å | the cell's energy in eV above its own minimum, of Ir_Si(0) | of Ir_Si(-1). Brackets mark a point that the curve leaves out, as one charge's electrons are changing their state there or before it, and a dash one that wasn't obtained.", "points": ["-3.98 | -13.33 | (2.566) | –", "-3.13 | -10.51 | (1.482) | –", "-2.06 | -6.91 | (0.522) | –", "-0.84 | -2.81 | 0.134 | (0.456)", "0.00 | 0.00 | 0.000 | 0.176", "0.25 | 0.84 | 0.013 | 0.101", "0.50 | 1.68 | 0.050 | 0.046", "0.75 | 2.51 | 0.112 | 0.012", "1.00 | 3.35 | 0.198 | 0.000", "1.87 | 6.28 | 0.681 | 0.155", "2.70 | 9.04 | (1.357) | 0.623", "3.49 | 11.70 | (2.206) | 1.414", "4.31 | 14.46 | – | 2.601"]}, "host_crystal": {"primitive_cell_Å": ["2.7734 -2.7734 0.0000", "-2.7734 0.0000 -2.7734", "2.7734 2.7734 0.0000"], "supercell_matrix": [[3, 6, 3], [3, 0, 3], [3, 0, -3]], "nearest_image_Å": 16.6, "means_over_directions_in_HSE06": {"optical_permittivity": 12.37, "static_permittivity": 12.4}, "masses_of_one_band_and_valley_in_HSE06": {"electron": {"density_of_states": 0.33, "harmonic_mean": 0.26}, "hole": {"density_of_states": 0.46, "harmonic_mean": 0.16}}}, "notes_on_the_results": {"notes_with_values_in_HSE06_unless_they_name_another_method": ["The search for starts, in HSE06 or r²SCAN, met a state well under its own lowest Ir_Si(-1), at this charge or another, in which the host had rearranged further or another defect had formed. That state wasn't taken as a start.", "In the search for starts Ir_Si(-1) had another spin within 0.1 eV, so its spin is undecided.", "In r²SCAN the carrier changes its orbital on the defect between the minima. The curves keep to one orbital, so barriers beyond that change are less sure."]}, "run_times": ["HSE06 relaxation and search for lower electronic states in our DFT code, 3 runs (216 atoms): 43 to 50 s each on one H100.", "HSE06 in our DFT code: both charges' relaxations, the points of both curves, and the searches for lower electronic states (216 atoms): 564 s on one H100.", "HSE06 relaxation of the perfect supercell, and band edges in the primitive cell, in our DFT code (216 atoms): 20 s on one H200.", "HSE06 electron–phonon couplings with the band edges in our DFT code (216 atoms): 317 s on one H100.", "DD-r²SCAN in our DFT code: both charges' relaxations, the points of both curves, and the searches for lower electronic states (216 atoms): 1,378 s on one H100.", "DD-r²SCAN relaxation of the perfect supercell, and band edges in the primitive cell, in our DFT code (216 atoms): 24 s on one H200.", "HISS in our DFT code: both charges' relaxations, the points of both curves, and the searches for lower electronic states (216 atoms): 590 s on one H100.", "HISS relaxation of the perfect supercell, and band edges in the primitive cell, in our DFT code (216 atoms): 24 s on one H200.", "r²SCAN in our DFT code: both charges' relaxations, the points of both curves, and the searches for lower electronic states (216 atoms): 13,261 s on 32 vCPUs (Intel Xeon).", "r²SCAN relaxation of the perfect supercell, and band edges in the primitive cell, in our DFT code (216 atoms): 63 s on 32 vCPUs (AMD EPYC)."]}